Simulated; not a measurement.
{"step": "C2H6* → 2 CH3*", "face": "Mo₅Si₃(110)", "about": "Part of a network of reactions for the thermal atomic layer deposition of Mo5Si3 on itself. The slab was cut from the crystal at rev-vdW-DF2's lattice (a = 9.661, c = 4.905 Å), and is 6.8 Å thick, with its lowest 39% of atoms held and Si outermost. In rev-vdW-DF2 it had the lowest surface energy of 18 endings of 3 low-index faces that aren't polar, each in its smallest cell, at chemical potentials midway between those of the film's equilibria with its two neighbouring solids. In rev-vdW-DF2's tests of this slab with Cl, CO and an adatom, a finer k-mesh than the energies' moved an energy of adsorption by up to 0.01 eV (0.7%), a wider cell (where the site was the same) by 0.010 eV (0.5%), and more held layers by 0.11 eV (5.8%), where the percentages are of those energies' mean size.", "method": "Plane-wave PAW DFT in our DFT code. rev-vdW-DF2 made the structures and vibrations, from starts that learned potentials proposed, and r²SCAN+rVV10, optB88-vdW and RPBE are single points on those structures. optB88-vdW is close kin to rev-vdW-DF2, so their agreement shows little, and RPBE has no dispersion, so it binds large fragments too weakly. A star marks what is adsorbed. Each fragment is alone in its cell on a clean face, where a film that grows is crowded and rough. Energies are electronic, with no zero-point energy unless they say so. The slab is Mo30Si24, with its lowest 21 atoms held, in a cell of 1.01 nm² by 25 Å, with a dipole correction. Its k-mesh is 2×2 shifted for structures and 3×3 for energies, which are extrapolated from a Gaussian smearing of 0.2 eV. Each energy had a search for lower electronic states. rev-vdW-DF2's also tested for a magnet, and the other methods have spin only where it found one. Wavenumbers are with the slab held still, so by the reduced mass the stretch of a bond to one of its atoms is too low, by up to about half where that atom is much the lighter. Reactants and products are each at their lowest found, and apart, from runs that aren't among those timed here. Free molecules and solids were relaxed in rev-vdW-DF2 too, in cells and meshes of their own, and each method has one cutoff for them and the slab. Atoms count as bonded within 1.22 times the sum of their covalent radii plus 0.1 Å, and hollows of different stacking aren't told apart.", "search": "The learned potential PET-MAD began 18 scans and 40 guesses with the bonds half made, and refined the lowest, which it also tried at 24 other places. Another learned potential climbed from 32 copies of the lowest tops. DFT tried 1 of the lowest paths, and a lower one may exist. Moves between sites and conformers are taken to be faster than the step. One calculator jumped between all these structures, which is the likely cause of any warning on its trajectory's energy.", "known_errors": ["Against 15 barriers of small molecules on Ru, Rh, Ir and NiAl, derived from measurements (three are those of functionals that match molecular beams, one of them RPBE), the mean absolute error was 0.41 eV (46% of the mean size) in rev-vdW-DF2, 0.50 (55%) in r²SCAN+rVV10, 0.35 (39%) in optB88-vdW and 0.16 (18%) in RPBE. On average rev-vdW-DF2 put the 7 from the gas 0.56 eV (77%) too low, the 5 splittings on the surface 0.29 eV (31%) too low and the 3 recombinations 0.28 eV (22%) too high. In rev-vdW-DF2, 29 differences between them of over 0.2 eV (0.87 on average) were 58% off, and 86% had the right sign. So rev-vdW-DF2 missed our pass mark (0.2 eV and 25%, with differences under 50% off and 85% right in sign). RPBE met it. Trends between faces are barely tested. No measured case had a halogen, a precursor or a large ligand, or was on Mo or a silicide.", "A random 162 steps were searched again on PET-MAD alone, about three times as hard and from another seed. In rev-vdW-DF2 its top was over 0.1 eV lower (about 14% of a typical barrier) in 24, and that much higher in 11. Only 10 of the lower ones were converged saddles that lead to the products, and those were at most 0.5 eV lower.", "As a test of the program alone, VASP made r²SCAN+rVV10 single points on the same structures for 1099 steps of smaller fragments without spin. Its barriers differed from our DFT code's by a mean 0.004 eV (0.6% of their mean size), and by at most 0.03."], "outcome": "The top is a saddle that was converged on DFT's forces, with a negative curvature along its mode. DFT relaxations from its two sides gave the structures before and after it. Those could stop at 0.05 eV/Å, so either may be a shelf and no true minimum.", "top_above_the_reactants_eV": {"rev-vdW-DF2": 2.55, "r²SCAN+rVV10": 2.53, "optB88-vdW": 2.58, "RPBE": 2.5, "range": "0.08 eV, 3% of their mean size (0.05 eV without RPBE)"}, "top_above_the_free_molecule_eV": {"rev-vdW-DF2": 2.31, "r²SCAN+rVV10": 2.27, "optB88-vdW": 2.27, "RPBE": 2.62, "range": "0.35 eV, 15% of their mean size (0.04 eV without RPBE)", "signs": "agree"}, "reaction_energy_eV": {"rev-vdW-DF2": -0.27, "r²SCAN+rVV10": -0.37, "optB88-vdW": -0.18, "RPBE": 0.22, "range": "0.59 eV, 227% of their mean size (0.19 eV without RPBE)", "signs": "differ, but only by RPBE's"}, "rates": {"about": "By transition-state theory, at kT/h over the highest in free energy of the top and the two sides, with no tunnelling, diffusion or count of equivalent paths. Where two fragments meet, a constant is per site, and is to be multiplied by both coverages. The adsorbate's atoms vibrate harmonically on a rigid slab, with imaginary modes and those under 50 cm⁻¹ raised to that, which understates the entropy of what is loosely bound.", "°C": [200, 300, 400], "forward": {"rev-vdW-DF2_zero_point_change_to_the_top_eV": -0.13, "rev-vdW-DF2_prefactor_over_the_top_at_300_°C_per_s": "2.0e+12", "log10_rate_constant_per_s": {"rev-vdW-DF2": [-13.6, -9.0, -5.7], "r²SCAN+rVV10": [-13.3, -8.8, -5.6], "optB88-vdW": [-13.8, -9.2, -5.9], "RPBE": [-13.0, -8.5, -5.3], "range": [0.8, 0.7, 0.6], "range_without_RPBE": [0.5, 0.4, 0.3]}}, "backward": {"rev-vdW-DF2_zero_point_change_to_the_top_eV": -0.02, "rev-vdW-DF2_prefactor_over_the_top_at_300_°C_per_s": "1.2e+15", "log10_rate_constant_per_s": {"rev-vdW-DF2": [-15.0, -9.6, -5.8], "r²SCAN+rVV10": [-15.8, -10.3, -6.4], "optB88-vdW": [-14.3, -9.0, -5.3], "RPBE": [-9.1, -4.8, -1.7], "range": [6.7, 5.5, 4.7], "range_without_RPBE": [1.5, 1.3, 1.1]}}, "from_the_gas": {"about": "Of an ideal gas that is trapped at every collision, and then either leaves or takes this step, on 15 sites a nm².", "collisions_per_site_and_s_at_10_Pa": [15000.0, 13000.0, 12000.0], "log10_chance_per_collision": {"rev-vdW-DF2": [-25.1, -20.7, -17.7], "r²SCAN+rVV10": [-24.7, -20.4, -17.4], "optB88-vdW": [-24.6, -20.4, -17.3], "RPBE": [-28.4, -23.5, -20.0], "range": [3.8, 3.1, 2.7], "range_without_RPBE": [0.5, 0.3, 0.4]}}}, "in_rev-vdW-DF2": {"apart": {"C2H6*": "no bond to the slab", "CH3*": "C to 2 Mo; H to 1 Mo"}, "along_the_path": {"before": {"eV_against_the_top_on_the_structures_mesh": -2.37, "parting_C1–C5_Å": 1.53, "bonded": "no bond to the slab"}, "top": {"eV_against_the_top_on_the_structures_mesh": 0.0, "parting_C1–C5_Å": 2.26, "bonded": "C to 1 Si"}, "after": {"eV_against_the_top_on_the_structures_mesh": -0.48, "parting_C1–C5_Å": 3.74, "bonded": "C to 1 Si"}}, "at_the_top": {"bonds_to_the_slab_Å": {"C5–Si(s)": [2.12]}, "own_bonds_Å": {"C1–H2": 1.09, "C1–H3": 1.09, "C1–H4": 1.09, "C5–H6": 1.09, "C5–H7": 1.09, "C5–H8": 1.09}, "bader_charge_e": -0.19, "bader_charges_e": {"C1": -0.07, "H2": 0.04, "H3": 0.04, "H4": 0.04, "C5": -0.43, "H6": 0.06, "H7": 0.06, "H8": 0.06}, "work_function_eV": {"clean": 4.92, "with_it": 4.18}, "moment_of_the_cell_μB": 0.44, "largest_move_of_a_slab_atom_Å": 0.09, "wavenumbers_cm-1": "744i 38 53 64 149 169 196 209 568 571 859 892 904 923 1330 1350 1381 1382 2976 3018 3132 3159 3179 3180", "structure_Å": "C1 0.00 0.00 4.45; H2 1.03 -0.19 4.75; H3 -0.71 -0.81 4.61; H4 -0.37 1.02 4.57; C5 0.22 -0.09 2.21; H6 -0.85 0.09 2.29; H7 0.58 -1.10 2.43; H8 0.89 0.74 2.41; Si(s) 0.32 -0.07 0.09"}}, "notes": ["In RPBE the reactant lies above the free molecule at this structure, so that method's rates here mean little.", "No barrier was sought between the gas and its adsorbed state."], "run_times": ["a search for a fragment's poses with the learned potential PET-MAD (62 atoms): 93 s on 16 vCPUs (Intel Xeon).", "a search for a step's saddles with the learned potential PET-MAD (62 atoms): 4,437 s on 16 vCPUs (Intel Xeon).", "rev-vdW-DF2 search for a saddle and its ends in our DFT code, with the learned potential PET-MAD choosing the steps, 3 runs (62 atoms): 348 to 829 s each on 16 vCPUs (AMD EPYC, Intel Xeon).", "rev-vdW-DF2 relaxation of a slab in our DFT code (54 atoms): 20 s on 16 vCPUs (AMD EPYC).", "rev-vdW-DF2 single point on a slab in our DFT code, with a search for lower electronic states, 4 runs (54 to 62 atoms): 17 to 901 s each on 16 vCPUs (AMD EPYC, Intel Xeon).", "r²SCAN+rVV10 single point on a slab in our DFT code, with a search for lower electronic states, 3 runs (54 to 62 atoms): 51 to 245 s each on 16 vCPUs (AMD EPYC).", "optB88-vdW single point on a slab in our DFT code, with a search for lower electronic states, 3 runs (54 to 62 atoms): 41 to 295 s each on 16 vCPUs (Intel Xeon).", "RPBE single point on a slab in our DFT code, with a search for lower electronic states, 3 runs (54 to 62 atoms): 41 to 399 s each on 16 vCPUs (Intel Xeon).", "searches for saddles and their ends with a learned potential, and not DFT (62 atoms): 23 s on one shared H100.", "rev-vdW-DF2 force constants of an adsorbate by finite differences in our DFT code, 4 runs (62 atoms): 294 to 424 s each on 16 vCPUs (AMD EPYC, Intel Xeon)."]}